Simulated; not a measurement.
{"step": "TaH3Cp2* + H* → TaH3(Cp)* + CpH*", "abbreviations": {"CpH": "cyclopentadiene, C5H6", "Cp": "cyclopentadienyl, C5H5"}, "face": "ε-TaN(10-11)", "about": "Part of a network of reactions for the thermal atomic layer deposition of TaN on itself. The slab was cut from the crystal at rev-vdW-DF2's lattice (a = 5.210, c = 2.913 Å), and is 9.2 Å thick, with its lowest 58% of atoms held and N outermost. In rev-vdW-DF2 it had the lowest surface energy of 12 endings with the film's own formula, of 4 low-index faces that aren't polar, each in its smallest cell. In rev-vdW-DF2's tests of this slab with Cl, CO and an adatom, a finer k-mesh than the energies' moved an energy of adsorption by up to 0.02 eV (0.7%), a wider cell (where the site was the same) by 0.006 eV (0.3%), and more held layers by 0.03 eV (1.1%), where the percentages are of those energies' mean size. Vibrations are taken on a rigid slab, so by the reduced mass the stretch of a bond to one of its N, other than H's, can be a quarter or more too low. The film is taken to be this form of the crystal, though it may grow in another, or be amorphous.", "method": "Plane-wave PAW DFT in our DFT code. rev-vdW-DF2 made the structures and vibrations, from starts that learned potentials proposed, and r²SCAN+rVV10, optB88-vdW and RPBE are single points on those structures. optB88-vdW is close kin to rev-vdW-DF2, so their agreement shows little, and RPBE has no dispersion, so it binds large fragments too weakly. A star marks what is adsorbed. Each fragment is alone in its cell on a clean face, where a film that grows is crowded and rough. Energies are electronic, with no zero-point energy unless they say so. The slab is Ta84N84, with its lowest 98 atoms held, in a cell of 1.96 nm² by 27.5 Å, with a dipole correction. Its k-mesh is 2×2 shifted for structures and 2×2 shifted for energies, which are extrapolated from a Gaussian smearing of 0.2 eV. Each energy had a search for lower electronic states. rev-vdW-DF2's also tested for a magnet, and the other methods have spin only where it found one. Wavenumbers are with the slab held still, so by the reduced mass the stretch of a bond to one of its atoms is too low, by up to about half where that atom is much the lighter. Reactants and products are each at their lowest found, and apart, from runs that aren't among those timed here. For a metal complex that any cycle doses, a whole silane, H2, O2, O3 and N2O, that is only among the forms in which it lands from the gas. Atoms count as bonded within 1.22 times the sum of their covalent radii plus 0.1 Å, and hollows of different stacking aren't told apart.", "search": "The learned potential PET-MAD began 64 scans, and refined the lowest. Another learned potential climbed from 32 copies of the lowest tops. A second search began from a low pose of TaH3Cp2* that DFT had relaxed. DFT tried 4 of the lowest paths, and a lower one may exist. Moves between sites and conformers are taken to be faster than the step. One calculator jumped between all these structures, which is the likely cause of any warning on its trajectory's energy.", "known_errors": ["Against 15 barriers of small molecules on Ru, Rh, Ir and NiAl, derived from measurements (three are those of functionals that match molecular beams, one of them RPBE), the mean absolute error was 0.41 eV (46% of the mean size) in rev-vdW-DF2, 0.50 (55%) in r²SCAN+rVV10, 0.35 (39%) in optB88-vdW and 0.16 (18%) in RPBE. On average rev-vdW-DF2 put the 7 from the gas 0.56 eV (77%) too low, the 5 splittings on the surface 0.29 eV (31%) too low and the 3 recombinations 0.28 eV (22%) too high. In rev-vdW-DF2, 29 differences between them of over 0.2 eV (0.87 on average) were 58% off, and 86% had the right sign. So rev-vdW-DF2 missed our pass mark (0.2 eV and 25%, with differences under 50% off and 85% right in sign). RPBE met it. Trends between faces are barely tested. No measured case had a halogen, a precursor or a large ligand, or was on Mo or a silicide.", "In all 26 whole reactions that were checked against tabulated enthalpies (of metal halides, carbonyls and RuO₄), all four methods put the way from the gaseous precursor to the film too far uphill, by a mean 1.6 to 1.9 eV a molecule (47% to 57% of the mean size). Their spread doesn't show this error, and how it's shared among the steps is unknown.", "A random 162 steps were searched again on PET-MAD alone, about three times as hard and from another seed. In rev-vdW-DF2 its top was over 0.1 eV lower (about 14% of a typical barrier) in 24, and that much higher in 11. Only 10 of the lower ones were converged saddles that lead to the products, and those were at most 0.5 eV lower.", "As a test of the program alone, VASP made r²SCAN+rVV10 single points on the same structures for 1099 steps of smaller fragments without spin. Its barriers differed from our DFT code's by a mean 0.004 eV (0.6% of their mean size), and by at most 0.03."], "outcome": "On the lowest proposed path DFT couldn't converge this step's saddle, so the barrier is only an estimate, which may be too high or too low. The top is no stationary point: DFT relaxed it with its reacting coordinates held where PET-MAD's path was highest, and with springs on any other bond within the adsorbate that was about to part. ", "reaction_energy_eV": {"rev-vdW-DF2": -1.46, "r²SCAN+rVV10": -1.55, "optB88-vdW": -1.36, "RPBE": -1.38, "range": "0.19 eV, 13% of their mean size (0.19 eV without RPBE)", "signs": "agree"}, "in_rev-vdW-DF2": {"apart": {"TaH3Cp2*": "Ta to 1 N and 2 Ta; C to 1 Ta (×3); C to 2 Ta; H to 2 Ta; H to 1 Ta", "H*": "H to 2 Ta", "TaH3(Cp)*": "Ta to 2 N and 4 Ta; H to 1 Ta (×2); H to 2 Ta", "CpH*": "C to 2 Ta; C to 3 Ta; H to 1 Ta; C to 1 Ta (×2)"}, "at_the_top": {"bonds_to_the_slab_Å": {"Ta1–N(s)": [2.37], "Ta1–Ta(s)": [2.91, 2.97, 2.99, 3.37], "C2–Ta(s)": [2.44], "C4–Ta(s)": [2.46], "C6–Ta(s)": [2.5], "C8–Ta(s)": [2.42], "C10–Ta(s)": [2.35], "H22–Ta(s)": [1.93], "H23–Ta(s)": [2.0, 2.12], "H24–Ta(s)": [2.14, 2.15], "H25–Ta(s)": [1.95]}, "own_bonds_Å": {"C2–C4": 1.41, "C4–C6": 1.44, "C6–C8": 1.4, "C2–C10": 1.46, "C8–C10": 1.47, "Ta1–C12": 2.41, "Ta1–C14": 2.43, "C12–C14": 1.42, "Ta1–C16": 2.39, "C14–C16": 1.42, "Ta1–C18": 2.33, "C16–C18": 1.43, "Ta1–C20": 2.35, "C12–C20": 1.42, "C18–C20": 1.45, "Ta1–H22": 1.86, "Ta1–H23": 1.92, "Ta1–H24": 1.89, "C10–H25": 1.39}, "bader_charge_e": -1.13, "bader_charges_e": {"Ta1": 1.34, "C2": -0.09, "C4": -0.18, "C6": -0.18, "C8": -0.14, "C10": -0.13, "C12": -0.15, "C14": -0.14, "C16": -0.14, "C18": -0.17, "C20": -0.16}, "work_function_eV": {"clean": 4.27, "with_it": 3.64}, "d_band_centre_of_the_bonded_atoms_when_clean_eV": 0.88, "largest_move_of_a_slab_atom_Å": 0.27, "wavenumbers_cm-1": "669i 39 55 60 98 106 116 119 121 154 248 305 315 324 330 362 554 558 588 591 615 680 736 761 784 790 798 802 803 818 822 826 858 868 881 892 955 958 976 984 995 1008 1030 1045 1049 1052 1066 1098 1099 1116 1230 1242 1271 1279 1328 1353 1360 1380 1395 1405 1411 1417 1424 1485 1548 3017 3065 3112 3129 3131 3141 3148 3155 3164 3182", "structure_Å": "Ta1 0.00 0.00 1.32; C2 4.17 4.54 1.99; H3 4.54 5.54 2.21; C4 4.96 3.41 1.71; H5 6.04 3.35 1.78; C6 4.06 2.29 1.57; H7 4.37 1.24 1.55; C8 2.74 2.77 1.64; H9 1.85 2.15 1.54; C10 2.75 4.22 1.85; H11 1.97 4.74 2.42; C12 0.81 0.58 3.51; H13 1.80 0.99 3.66; C14 -0.38 1.33 3.32; H15 -0.46 2.41 3.27; C16 -1.46 0.41 3.17; H17 -2.51 0.67 3.01; C18 -0.95 -0.92 3.24; H19 -1.53 -1.84 3.21; C20 0.47 -0.81 3.47; H21 1.16 -1.63 3.62; H22 0.67 -1.73 1.18; H23 -0.12 1.69 0.42; H24 -1.77 0.23 0.69; H25 2.23 4.81 0.70; Ta(s) 0.73 1.07 -1.28; Ta(s) -1.68 -1.35 -0.75; Ta(s) 1.56 -1.71 -0.53; Ta(s) -2.01 1.99 -0.51; N(s) 2.03 0.18 0.11; Ta(s) 3.63 3.90 -0.30"}}, "notes": ["Whatever has over nine atoms other than H is in a wider cell than the rest. Each energy is taken against its own cell's clean slab."], "doubts": ["Some of these results are doubtful; see the notes after them."], "notes_on_the_results": {"doubts": ["TaH3Cp2* has a ring that lies on the slab, and holds its Ta by only one carbon, so it's well on the way to splitting."]}, "run_times": ["a search for a fragment's poses with the learned potential PET-MAD (192 atoms): 3,601 s on 16 vCPUs (Intel Xeon).", "a search for a step's saddles with the learned potential PET-MAD, 2 runs (193 atoms): 7,422 to 8,276 s each on 16 vCPUs (AMD EPYC).", "rev-vdW-DF2 search for a saddle and its ends in our DFT code, with the learned potential PET-MAD choosing the steps (193 atoms): 38,219 s on 16 vCPUs (AMD EPYC).", "rev-vdW-DF2 relaxation of a slab in our DFT code (168 atoms): 202 s on 16 vCPUs (Intel Xeon).", "a run of our DFT code that needed more memory, 3 runs (168 to 193 atoms): 312 to 13,231 s each on 16 vCPUs (AMD EPYC, Intel Xeon).", "rev-vdW-DF2 single point on a slab in our DFT code, with a search for lower electronic states, 2 runs (168 to 193 atoms): 829 to 890 s each on 32 vCPUs (AMD EPYC, Intel Xeon).", "r²SCAN+rVV10 single point on a slab in our DFT code, with a search for lower electronic states, 2 runs (168 to 193 atoms): 1,000 to 2,139 s each on 16 vCPUs (Intel Xeon).", "optB88-vdW single point on a slab in our DFT code, with a search for lower electronic states, 2 runs (168 to 193 atoms): 496 to 850 s each on 16 vCPUs (Intel Xeon).", "RPBE single point on a slab in our DFT code, with a search for lower electronic states, 2 runs (168 to 193 atoms): 431 to 689 s each on 16 vCPUs (Intel Xeon).", "rev-vdW-DF2 single point on a slab in our DFT code, with a search for lower electronic states (168 atoms): 192 s on 16 vCPUs (AMD EPYC).", "searches for saddles and their ends with a learned potential, and not DFT (193 atoms): 39 s on one shared H100.", "rev-vdW-DF2 relaxation of a held top in our DFT code, with the learned potential PET-MAD choosing the steps (193 atoms): 608 s on 16 vCPUs (Intel Xeon).", "rev-vdW-DF2 search for a saddle and its ends in our DFT code, with the learned potential PET-MAD choosing the steps (193 atoms): 11,367 s on 32 vCPUs (AMD EPYC).", "rev-vdW-DF2 force constants of an adsorbate by finite differences in our DFT code, 5 runs (193 atoms): 3,575 to 8,561 s each on 16 vCPUs (Intel Xeon)."]}